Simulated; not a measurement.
{"formula": "NaCaMnH6", "space_group": "F-43m", "property": "band gap", "method": {"name": "HSE06, without phonons or spin–orbit coupling", "program": "our DFT code", "known_error": "In our tests on 44 magnetic insulators of 3d metals, HSE06 missed the measured gap, mostly an edge of absorption, by 0.7 eV on average, and was usually too wide."}, "notes": ["Whether the gap is direct is judged in the zone of the magnetic cell, which is twice as large as the crystal's primitive cell and folds its bands.", "Excitations within a partly filled d shell can absorb light far below this gap.", "The remaining notes are on the crystal's structure and ground state.", "r²SCAN can choose the wrong magnetic order, or give one to a crystal that really has none."], "caution": "The crystal's structure or ground state is in some doubt; see the notes after the results.", "structure": {"cell": {"a": 7.129}, "sites": [["Na", "4a", 0, 0, 0], ["Ca", "4b", 0.5, 0.5, 0.5], ["Mn", "4c", 0.25, 0.25, 0.25], ["H", "24g", 0.0204, 0.25, 0.25]], "relaxed_in": "r²SCAN", "starting_structure": "a calculated one, made by putting other elements into a structure from the Materials Project or the Crystallography Open Database and relaxing it with the learned potential PET-OMat"}, "values": {"band_gap_eV": 2.68, "gap_type": "direct", "least_direct_gap_eV": 2.68}, "ground_state": {"method": "r²SCAN", "program": "our DFT code", "energy_above_hull_meV_per_atom": 10, "band_gap_eV": 0.72, "magnetic_order": "antiferromagnetic"}, "repeats": [{"of": "relaxation and ground state", "report": ["VASP relaxed NaCaMnH₆ again in r²SCAN, from our DFT code's structure but with its own starting spins, with VASP's own PAW files and energies of the elements. Our DFT code's values are in brackets.", "It has space group F-43m, with a = 7.121 Å (7.129 Å), and no atom shifted by more than 0.003 Å within the cell.", "Formation energy: −0.337 eV per atom (−0.336).", "Volume: 10.03 Å³ per atom (10.06).", "Gap in HSE06: 2.62 eV (2.68).", "Gap in r²SCAN: 0.66 eV (0.72).", "Net moment: 0.00 μB per formula unit (0.00).", "Largest site moment: 1.51 μB (1.53).", "Magnetism: antiferromagnetic, with no net moment. Spins are opposed in 2/3 of the Mn–Mn pairs at 5.04 Å and in none at 7.12 Å. The spins form alternating (100) layers, 3.6 Å apart. The moments within atomic spheres, whose radii are about 0.4 of each atom's shortest bond and so grow with it, are Mn ±1.51 μB.", "This is the lowest state found from eight collinear starts. On the structure relaxed from parallel spins, rougher runs with fewer k-points give the states these energies in meV per Mn, by the share of Mn–Mn pairs that are opposed: this order (2/3 at 5.04 Å and none at 7.12 Å), −184; half at 5.04 Å and all at 7.12 Å, −33; 2/3 at 5.04 Å and 1/3 at 7.12 Å, −1.8; parallel, 0. With the full k-points, this state lies 185 meV per Mn below parallel spins. Relaxing this state failed or led to another, so its structure is not its own minimum. The list leaves out the state without moments, which lies at +1491. In the list, the states at −33, −1.8 and 0 are metals.", "For the gap, VASP ran HSE06 on a coarse k-mesh. Its gap is corrected by the change in our DFT code's from that mesh to the ground state's, which is under 0.01 eV."], "run_times": {"this_calculation": ["The learned potential PET-OMat, finite-difference Hessian to precondition DFT's relaxation, 4 runs: from 5 s to 13 s (both of those: 18 atoms) on 4 vCPUs (AMD EPYC), summing to 37 s.", "Our DFT code, HSE06 single point with band energies (18 atoms, 18 k-points, bands at 2 k-points, spin-polarised): 14 s on 16 vCPUs (Intel Xeon)."]}}], "notes_on_the_results": {"notes": ["The remaining notes are on the crystal's structure and ground state.", "In its magnetic order, a distortion strains the crystal by up to 2.8% and shifts atoms by up to 0.05 Å, which is averaged out in the structure that is given."]}, "run_times": {"this_property": ["Our DFT code, HSE06 single point (18 atoms, 32 k-points, spin-polarised): 16 s on 16 vCPUs (Intel Xeon)."]}}